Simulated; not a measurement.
{"formula": "Mg2GaPN4", "space_group": "Pmn2_1", "property": "point defect", "of": {"defect": "Mg vacancy"}, "method": {"name": "HSE06 supercell at one k-point, with the atoms held where r²SCAN left them after a search in PBEsol, and corrected for its size", "program": "VASP 6.6.1, with our DFT code for the band gap and the permittivities, and pydefect 0.10.1 for the correction", "known_error": "This sort of defect wasn't checked systematically, but donors' levels deeper than 0.1 eV were 0.3 eV from measured ones on average, and anion vacancies' 0.5 eV; it binds localised holes less deeply than our study in r²SCAN, by up to 2 eV in the widest gaps."}, "notes": ["Charges from +4 to −2 were calculated, in a supercell of 64 atoms whose images lie 9.8 Å apart. There, at one mean-value k-point, away from Γ, VASP relaxed 39 defect structures with PBEsol, and then, with r²SCAN, the best at each charge that the defect held. A relaxation stops, often at its first step in the second functional, once it is predicted to gain under 4 meV more in the first or 8 meV in the second, and that gain is counted. One that runs out of steps may have up to 50 meV left. The size correction (after Kumagai and Oba) uses a static permittivity of 7.3 to 9.7 by axis.", "At a charge of 0 or above, the vacancy's holes can bond the anions around it in many ways. So further starting structures brought those anions together, or moved one towards the empty site. The most promising new structures, if any, were also relaxed in r²SCAN, and count where it finds them clearly lower. A still lower one isn't ruled out.", "The remaining notes are on the crystal's structure and ground state.", "The gap in r²SCAN is typically 20 to 30% too narrow, by our tests."], "caution": "Some of these results are doubtful; see the notes after them.", "values": {"host_band_gap_eV": 4.05, "stable_charges": null, "transition_levels": [{"charges": "+4/0", "above_valence_band_eV": null, "below_conduction_band_eV": null}, {"charges": "0/-1", "above_valence_band_eV": null, "below_conduction_band_eV": null}, {"charges": "-1/-2", "above_valence_band_eV": null, "below_conduction_band_eV": null}]}, "structure": {"cell": {"a": 6.144, "b": 5.633, "c": 5.075}, "sites": [["Mg", "4b", 0.2479, 0.171, 0], ["Ga", "2a", 0, 0.3542, 0.4933], ["P", "2a", 0, 0.6644, 0.9904], ["N", "2a", 0, 0.3924, 0.1112], ["N", "2a", 0, 0.6553, 0.667], ["N", "4b", 0.2226, 0.8126, 0.089]], "relaxed_in": "r²SCAN", "starting_structure": "a calculated one from the Alexandria database"}, "ground_state": {"method": "r²SCAN", "program": "our DFT code", "energy_above_hull_meV_per_atom": 34, "magnetic_order": "none"}, "notes_on_the_results": {"notes": ["VASP then ran HSE06 on eight of the defect's structures and on the perfect cell, with the atoms held. Those are the states that were stable in r²SCAN or might become so, and the hybrid hasn't tested any other charge. The valence-band top is the perfect cell's highest level, moved by r²SCAN's step from its k-point to the true top, and the gap of 4.0 eV is HSE06's by our DFT code.", "The study in r²SCAN has these doubts. A separate search, for the crystal's neutral vacancies, which our DFT code relaxed from a learned potential's guesses, found this defect lower, with a formation energy at the valence-band top of 4.90 eV at a charge of 0. So which charges are stable isn't settled, nor is any level or energy that this undercuts. With the Fermi level at the valence-band top, Ga on Mg's site and a distant vacancy of Ga together cost 1.1 eV less, so there this vacancy may turn into such a pair. By this method a hole also traps itself in the perfect crystal, by perhaps 0.16 eV, so no more than the rest of its depth binds it to the defect. The hybrid ran only on its structures, so a level beside a charge of +4, 0 and −1 isn't settled here either.", "As the Fermi level rises through the gap, the defect's charge seems to go from +4 to 0, then −1, then −2. (+4/0) isn't settled, and came out 0.37 eV above the valence-band top and 3.68 eV below the conduction-band bottom. It takes more than one electron at once (negative U), and there the charge +3 lies 0.05 eV higher, +2 lies 0.03 eV higher and +1 lies 1.02 eV higher. (0/−1) isn't settled, and came out 0.47 eV above the valence-band top and 3.58 eV below the conduction-band bottom. (−1/−2) isn't settled, and came out 1.65 eV above the valence-band top and 2.40 eV below the conduction-band bottom.", "Counting from the valence-band top, the study from r²SCAN's energies, in the same gap, has (+4/−1) unsettled at 0.34 eV; (−1/−2) at 1.91 eV. That study's energy at a charge of −1 isn't plain r²SCAN's, whose self-interaction tends to spread a carrier. The trapped hole's energy is taken from its orbital, as calculated in the same structure without that carrier. Not all of that study's levels are settled.", "At a charge of −2, its 4 nearest N (at first 2.02 to 2.10 Å away) move about 0.1 Å outwards. At a charge of −1, with one unpaired electron and 63% of the atoms' spin on one N, its 4 nearest N (at first 2.02 to 2.10 Å away) move about 0.1 Å outwards. At a charge of 0, its 4 nearest N (at first 2.02 to 2.10 Å away) move by up to 0.2 Å outwards and 0.4 Å inwards, and two N have formed a bond of 1.61 Å. At a charge of +4, one N atom nearby moves 2.5 Å, into the empty site, and then has 3 N at 1.52 to 1.69 Å.", "At a charge of +3, HSE06 leaves a force of 0.9 eV/Å, net of any in the perfect cell, on an atom of a localised state that misses being stable by 0.05 eV, so that state might gain up to some tenths of an eV by relaxing. With self-interaction taken out, the study in r²SCAN traps a hole 1.91 eV from the valence-band top, at a charge of −1. Methods can differ by half an eV or more on such a carrier, even on one structure.", "At a charge of +4 it has in effect become N on Mg's site beside a vacancy of N. No barrier to that change was calculated, so a plain vacancy may persist, with other levels. Only the nearest neighbours are listed, so longer bonds may be left out.", "HSE06 often makes so wide a gap too narrow, by a few tenths of an eV or, in the widest, by over 2 eV, so levels may lie further from one edge or both than is given, and one just inside the true gap may be missed."]}, "run_times": {"this_property": ["Our DFT code, r²SCAN single point (16 atoms, 54 k-points): 19 s on 4 vCPUs (Intel Xeon Platinum 8375C).", "Our DFT code, HSE06 single point with band energies (16 atoms, 36 k-points, bands at 1 k-point): 40 s on 16 vCPUs (AMD EPYC).", "Our DFT code, r²SCAN single point with band energies (16 atoms, 108 k-points, bands at 4 k-points): 10 s on 4 vCPUs (Intel Xeon 6975P-C).", "Our DFT code, r²SCAN DFPT Γ-point phonons, permittivity and Born charges with their ground state (16 atoms, 54 k-points, further k-points of its own for the field's response): 47 s on 16 vCPUs (AMD EPYC).", "pydefect, finite-size charge corrections, 47 runs: 2 to 4 s each on 4 vCPUs (AMD EPYC), summing to 1.8 min.", "Its runs, timed or not, include those on the perfect crystal, and the semilocal search for the defect's structures."]}}